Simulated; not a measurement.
{"formula": "Cr4Mn2Al3C3", "space_group": "C2/c", "property": "electric field gradients and quadrupole couplings", "method": {"name": "r²SCAN", "program": "dft", "known_error": "In our tests on 74 crystals, none a known magnet or with a U, 83 quadrupole couplings lay typically 10% from the measured ones, but small ones can be far off, and in four salts with nearly degenerate d orbitals Fe's Mössbauer splittings were mostly 1.6 to 3 times too large."}, "notes": ["The gradients are for atoms at rest. Vzz is the tensor's principal value of largest size. A coupling is the size of eQVzz/h, for the isotope's tabulated quadrupole moment Q (Stone, IAEA, INDC(NDS)-0833, 2021). A site's number counts its element's sites in the structure's order.", "The gradients are those of the magnetic state, whose order, uneven filling of the orbitals or slight distortion can give a site a gradient or an asymmetry that the structure's symmetry forbids. Where it makes a site's atoms differ, the largest is given. An NQR line leaves out the hyperfine field of that order, which would split it.", "The remaining notes are on the crystal's structure and ground state.", "r²SCAN puts the magnetic metals Cr, Fe and Co too low in energy beside many of their compounds, so one that has been made can seem unstable, most of all where that element is among its competing phases.", "r²SCAN can give a metal moments that are too large, or that the real one lacks, and can choose the wrong order."], "caution": "Some of these results are doubtful; see the notes after them.", "values": {"sites": {"Cr1": {"Vzz_1e21_V_per_m2": -0.87, "asymmetry": 0.81, "isotope": "53Cr", "quadrupole_coupling_size_MHz": 3.17, "highest_NQR_line_MHz": 1.75}, "Cr2": {"Vzz_1e21_V_per_m2": -0.96, "asymmetry": 0.65, "isotope": "53Cr", "quadrupole_coupling_size_MHz": 3.48, "highest_NQR_line_MHz": 1.86}, "Mn": {"Vzz_1e21_V_per_m2": 1.05, "asymmetry": 0.69, "isotope": "55Mn", "quadrupole_coupling_size_MHz": 8.41, "highest_NQR_line_MHz": 2.34}, "Al1": {"Vzz_1e21_V_per_m2": -3.4, "asymmetry": 0.02, "Vzz_axis": "at 40° to its shortest bond (to Mn)", "isotope": "27Al", "quadrupole_coupling_size_MHz": 12.1, "highest_NQR_line_MHz": 3.62}, "Al2": {"Vzz_1e21_V_per_m2": -3.4, "asymmetry": 0.02, "Vzz_axis": "at 40° to its shortest bond (to Mn)", "isotope": "27Al", "quadrupole_coupling_size_MHz": 12.1, "highest_NQR_line_MHz": 3.62}, "C1": {"Vzz_1e21_V_per_m2": 1.09, "asymmetry": 0.03}, "C2": {"Vzz_1e21_V_per_m2": -0.68, "asymmetry": 0.45}}}, "structure": {"cell": {"a": 8.586, "b": 4.982, "c": 13.114, "beta": 102.69}, "sites": [["Cr", "8f", 0.1111, 0.0866, 0.0842], ["Cr", "8f", 0.2238, 0.0822, 0.4159], ["Mn", "8f", 0.0518, 0.4174, 0.9079], ["Al", "4e", 0, 0.9248, 0.25], ["Al", "8f", 0.1708, 0.4129, 0.2501], ["C", "4c", 0.25, 0.25, 0], ["C", "8f", 0.083, 0.2508, 0.5]], "relaxed_in": "r²SCAN", "starting_structure": "a calculated one from the Open Quantum Materials Database"}, "ground_state": {"method": "r²SCAN", "program": "dft", "energy_above_hull_meV_per_atom": 8, "magnetic_order": "antiferromagnetic"}, "notes_on_the_results": {"notes": ["By Löwdin's projections, Al1's p orbital along the axis of Vzz holds 0.97 electrons, and the two across it 0.68 each on average; Al2's p orbital along the axis of Vzz holds 0.97 electrons, and the two across it 0.69 each on average. These counts move charge from anions to cations, so they compare only between sites with like neighbours, and to about 0.03 electron. In our tests such counts followed large changes of a gradient, but not always those of about 10%.", "At Cr1, Cr2, Mn, C1 and C2, a coarser mesh of k-points may change the gradient by up to a quarter, or by 0.04 × 10²¹ V/m² where it is small.", "Where the asymmetry is near 1, Vzz's sign and axis say little."]}, "run_times": {"this_property": ["r²SCAN single point with electric field gradients, 2 runs (24 atoms, spin-polarised): 2.9 min (363 k-points) and 5.1 min (672 k-points) on 16 vCPUs (AMD EPYC).", "r²SCAN single point (24 atoms, 363 k-points, spin-polarised): 3.6 min on 16 vCPUs (AMD EPYC).", "Together these used 3.1 vCPU-hours."]}}